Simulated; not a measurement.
{"formula": "Na3Bi2MnS6", "space_group": "C2/m", "property": "magnetic ground state among collinear orders", "method": {"name": "r²SCAN", "program": "dft", "known_error": "On insulators without a U in our tests, it told rightly whether a magnet has a net moment or is an antiferromagnet in 124 of 135, missed measured ordered moments by 0.4 μB on average, and gave an order to 9 of 22 that really have none. Its competing phases and elements may have used any of our builds. Put on one zero, their energies agreed within 0.13 meV per atom in nine of ten, but about one magnetic run in fifty ended in another state."}, "notes": ["The moments are spins alone, and a site's is that within a sphere whose radius is about 0.4 of its atom's shortest bond.", "A label such as S1 counts that element's sites, in the structure's order.", "The values with spin–orbit coupling rest on a further run, with no atom moved and the spins started along c. All the others leave it out.", "Without spin–orbit coupling, the gap in r²SCAN of a compound of Pb, Bi or Po can be far wider than the real one, as it is in PbTe and Bi₂Te₃."], "caution": "Some of these results are doubtful; see the notes after them.", "structure": {"cell": {"a": 6.783, "b": 11.845, "c": 7.016, "beta": 108.84}, "sites": [["Na", "2a", 0, 0, 0], ["Na", "4g", 0, 0.3284, 0], ["Bi", "4h", 0, 0.1695, 0.5], ["Mn", "2d", 0, 0.5, 0.5], ["S", "4i", 0.2841, 0, 0.7128], ["S", "8j", 0.2324, 0.3454, 0.7312]], "relaxed_in": "r²SCAN", "starting_structure": "a calculated one from the Alexandria database"}, "values": {"magnetic_order": "ferromagnetic", "kind_of_order_is_decided_in_this_method": false, "net_moment_μB_per_formula_unit": 4.0, "magnetisation_T": 0.17, "site_moments_μB": {"Mn": 3.78, "S1": -0.06}, "with_spin_orbit": {"sizes_of_spin_moments_μB": {"Mn": 3.78}, "net_spin_moment_μB_per_formula_unit": 4.0}, "without_it_on_the_same_k_points": {"sizes_of_spin_moments_μB": {"Mn": 3.78}, "net_spin_moment_μB_per_formula_unit": 4.0}, "list_of_orders": [{"order": "parallel spins", "energy_meV_per_magnetic_atom": 0}, {"order": "spins opposed in none of the Mn–Mn pairs at 6.78 Å, none at 6.82 Å and all at 7.02 Å", "energy_meV_per_magnetic_atom": 0.7}, {"order": "spins opposed in all of the Mn–Mn pairs at 6.78 Å, half at 6.82 Å and none at 7.02 Å", "energy_meV_per_magnetic_atom": 0.8}, {"order": "spins opposed in none of the Mn–Mn pairs at 6.78 Å, all at 6.82 Å and half at 7.02 Å", "energy_meV_per_magnetic_atom": 2.0}]}, "ground_state": {"method": "r²SCAN", "program": "dft", "energy_above_hull_meV_per_atom": 48}, "notes_on_the_results": {"notes": ["By their coarse meshes of k-points, the list's energies can be several meV off.", "The magnetic order is undecided, since the lowest states are too close to rank with confidence. One of them has opposed spins and no net moment, and the values are for another.", "This is the lowest state found from seven collinear starts. The list's distances and energies, per Mn, are from rougher runs with fewer k-points, on the structure relaxed from parallel spins. With the full k-points, and relaxed only where that promised a gain, the best other state (spins opposed in all of the pairs at 6.78 Å, half at 6.82 Å and none at 7.02 Å) lies 0.4 meV per Mn higher. The gap depends on the order: in r²SCAN and on the same k-points, another state, with opposed spins and no net moment, has a gap that is 0.19 eV wider. The list leaves out further states, from +2.1 up."]}}